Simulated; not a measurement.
{"molecule": "VEt4", "what": "The cross section and rate for the ionisation of tetraethylvanadium by electrons, with its polarisability, in the gas", "formula": "C8H20V", "ligands": {"Et": "ethyl"}, "about": "Each species is calculated as one molecule in vacuum, in its lowest form found. Molecules are chosen to fill series, and some have never been made.", "series": ["The ions of MEt4, in the gas", "The ions of VEt3X, in the gas", "The ions of VX4, in the gas", "The ions of VH₄₋ₙEtₙ, in the gas", "The ions of VEt₄₋ₙClₙ, in the gas", "The ions of VEt₄₋ₙ(OH)ₙ, in the gas"], "method": {"structure": "The lowest form found of the neutral, a doublet, from starts that the learned potential OrbMol-v2 proposed. It was relaxed in ωB97X-D3(BJ), in PySCF.", "cross_section": "The binary-encounter-Bethe (BEB) model of Kim and Rudd (Phys. Rev. A 50, 3954), a formula with no fitted constant, on the binding and kinetic energies of Hartree–Fock orbitals from PySCF 2.15.1. Those are in def2-TZVP. The level with the largest share (52%) of the orbital that ωB97X-D3(BJ)'s ion lacks is moved to ωB97M-V's vertical ionisation energy, as is any that lies above that, and the others keep Hartree–Fock's energies, which are often too deep. The rates depend strongly on those levels, so they're rougher than the peak. It's the total over all the ions that a collision gives, but leaves out excitation followed by autoionisation. Orbitals of like energies are listed together. Atoms beyond Ne have that basis uncontracted, and SBKJC core potentials, after Huo and Kim (Chem. Phys. Lett. 319, 576). Ionisation from those cores is left out.", "on_G₀W₀'s_levels": "The same sum, on ωB97X-D3(BJ)'s orbitals in that basis, with their binding energies from PySCF's G₀W₀ (density-fitted, by analytic continuation), and with no level moved. Each estimates a band of the photoelectron spectrum, without spin–orbit coupling, though beyond about 20 eV a real band often breaks up into satellites. Levels that DFT puts deeper than 40 eV only keep DFT's energies, and are marked so. A level's make-up is Löwdin's, in the free atoms' orbitals. Each spin has levels of its own, which only roughly stand for the ion's multiplets.", "dipole_and_polarisability": "ωB97M-V without its VV10 term, in PySCF, with all electrons in x2c-TZVPPall and diffuse functions. The polarisability is the electronic part alone, from the dipole in small static fields."}, "checks_against_measurements": ["On 1 measured peak cross section of a transition metal's compound, BEB on Hartree–Fock's levels is off by 0.30 Å² (2.0%), but that is too few to judge. BEB on G₀W₀'s levels is off by 9.7%.", "The rates, and the cross sections away from the peak, aren't checked.", "On 23 measured first photoelectron bands of transition metals' compounds (mostly closed shells), G₀W₀ is off by a mean of 0.25 eV (2.6%) and at most 0.7 eV, which passes the limit of 5% that was set beforehand. Their deeper levels aren't checked.", "On 16 measured polarisabilities (of hydrides, halides, three metallocenes and OsO4), ωB97M-V is off by a mean of 0.31 Å³ (3.6%), which passes the limit of 6% that was set beforehand, as do its trends. It had no case like this one, so this counts as unchecked."], "vertical_ionisation_energy_eV": {"ωB97M-V": 6.9, "PBE0-D3(BJ)": 6.78, "r²SCAN-D4": 6.47, "B2GP-PLYP-D3(BJ)": 6.39}, "Hartree–Fock_orbitals_[binding_eV,kinetic_eV,electrons]": [[9.5, 46.5, 1], [10.0, 29.2, 1], [10.2, 43.0, 3], [10.7, 61.8, 2], [10.9, 30.4, 1], [12.6, 74.3, 1, "moved to the ionisation energy"], [13.2, 27.6, 7], [13.2, 42.4, 1], [13.7, 32.3, 5], [14.0, 31.2, 2], [14.9, 57.7, 1], [15.3, 26.7, 6], [15.7, 25.1, 3], [15.7, 39.5, 1], [16.3, 23.3, 4], [16.6, 22.7, 1], [16.6, 28.1, 1], [22.3, 33.9, 7], [22.5, 33.2, 1], [27.3, 34.7, 8], [54.0, 74.6, 2], [55.5, 75.1, 1], [57.5, 75.2, 1], [58.9, 75.3, 2], [87.7, 41.3, 1], [90.9, 41.4, 1], [304.9, 435.9, 16]], "BEB_cross_section_Å²": {"8 eV": 0.0926, "10 eV": 0.292, "12 eV": 1.14, "15 eV": 3.29, "20 eV": 9.11, "30 eV": 17.6, "50 eV": 24.7, "70 eV": 26.3, "100 eV": 25.6, "200 eV": 20.4, "500 eV": 12.0, "1000 eV": 7.29}, "its_peak": {"eV": 75, "Å²": 26.3}, "BEB_rate_coefficient_for_Maxwellian_electrons_m³_per_s": {"kT = 2 eV": {"value": 7.1e-16, "with_the_methods'_highest_and_lowest_ionisation_energies": [7.1e-16, 8.3e-16]}, "kT = 3 eV": {"value": 5.2e-15, "with_the_methods'_highest_and_lowest_ionisation_energies": [5.2e-15, 5.6e-15]}, "kT = 5 eV": {"value": 3.3e-14, "with_the_methods'_highest_and_lowest_ionisation_energies": [3.3e-14, 3.4e-14]}, "kT = 10 eV": {"value": 1.8e-13, "with_the_methods'_highest_and_lowest_ionisation_energies": [1.8e-13, 1.8e-13]}}, "on_G₀W₀'s_levels": {"G₀W₀_levels_[binding_eV,kinetic_eV,electrons,make-up]": [[7.4, 122.1, 1, "87% V 3d"], [8.8, 49.6, 2, "62% C 2p, 21% V 3d"], [9.0, 55.5, 2, "55% C 2p, 30% V 3d"], [9.2, 61.5, 2, "49% C 2p, 36% V 3d"], [9.5, 30.9, 2, "69% C 2p"], [12.4, 28.6, 8, "51% C 2p, 46% H 1s"], [12.7, 33.6, 4, "74% C 2p, 21% H 1s"], [12.9, 31.6, 3, "75% C 2p, 21% H 1s"], [13.1, 34.8, 1, "71% C 2p"], [14.2, 27.5, 6, "65% C 2p, 29% H 1s"], [14.5, 25.8, 4, "65% C 2p, 30% H 1s"], [15.1, 23.7, 4, "64% C 2p, 31% H 1s"], [15.4, 23.4, 2, "63% C 2p, 30% H 1s"], [19.7, 34.7, 8, "38% C 2s, 36% H 1s"], [23.6, 35.5, 8, "60% C 2s, 30% H 1s"], [47.2, 73.8, 2, "98% V 3p", "DFT's"], [48.8, 74.3, 4, "98% V 3p", "DFT's"], [75.9, 40.8, 2, "95% V 3s", "DFT's"], [279.0, 435.5, 16, "99% C 1s", "DFT's"]], "BEB_cross_section_Å²": {"8 eV": 0.0276, "10 eV": 0.566, "12 eV": 1.7, "15 eV": 4.94, "20 eV": 11.9, "30 eV": 21.5, "50 eV": 28.9, "70 eV": 30.3, "100 eV": 29.3, "200 eV": 23.0, "500 eV": 13.4, "1000 eV": 8.13}, "its_peak": {"eV": 71, "Å²": 30.3}, "BEB_rate_coefficient_for_Maxwellian_electrons_m³_per_s": {"kT = 2 eV": 1e-15, "kT = 3 eV": 7.2e-15, "kT = 5 eV": 4.4e-14, "kT = 10 eV": 2.2e-13}, "agreement": "Its first level, at 7.40 eV, is 7% above ωB97M-V's vertical ionisation energy. Its peak is 15% above that on Hartree–Fock's levels, and its rate at kT = 3 eV is 39% above theirs."}, "in_ωB97M-V": {"dipole_moment_D": 0.0, "mean_polarisability_Å³": 22.0}, "atoms_in_ωB97X-D3(BJ)_Å": "V 0.000 0.000 0.000; C -1.359 1.450 2.247; C -0.330 1.626 1.130; H -1.133 0.569 2.871; H -1.405 2.321 2.924; H -2.372 1.306 1.835; H 0.691 1.786 1.539; H -0.555 2.499 0.490; C -1.864 0.848 -2.191; C -1.671 -0.200 -1.095; H -2.718 0.620 -2.852; H -2.046 1.846 -1.760; H -0.972 0.930 -2.836; H -2.554 -0.280 -0.436; H -1.501 -1.211 -1.525; C 1.810 -0.826 -2.244; C 1.642 0.212 -1.135; H 2.643 -0.587 -2.928; H 2.010 -1.826 -1.826; H 0.900 -0.908 -2.864; H 1.455 1.226 -1.551; H 2.542 0.291 -0.499; C 1.424 -1.479 2.187; C 0.362 -1.640 1.099; H 1.218 -0.604 2.828; H 2.425 -1.332 1.748; H 1.487 -2.356 2.854; H 0.567 -2.506 0.443; H -0.647 -1.803 1.536", "run_times": ["ωB97X-D3(BJ) relaxations of a neutral species, with its vibrations, and its single points in four functionals and with spin–orbit coupling, and its ions at that structure, its Hartree–Fock orbitals and its dipole in small fields, in PySCF (29 atoms): 2,212 s on 16 vCPUs (Intel Xeon).", "ωB97X-D3(BJ) single points of a neutral and its cation, with the neutral's Hartree–Fock orbitals and G0W0 levels, in PySCF (29 atoms): 351 s on 16 vCPUs (AMD EPYC)."]}